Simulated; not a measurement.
{"formula": "La4Co3FeO12", "space_group": "P-1", "property": "infrared spectrum", "method": {"name": "r²SCAN+U (U = 2.3 eV on Co and 2.5 eV on Fe), from the harmonic vibrations at Γ and the Born charges, with those charges from Berry phases, and with the electronic permittivity in HSE06", "program": "dft", "known_error": "In our tests of r²SCAN on 200 measured infrared and Raman lines of 41 crystals, half of the frequencies were within 1.6% and nine in ten within 7%, soft ones worst, but no intensity was compared with a measurement; none of those tests was on a magnet."}, "notes": ["In our tests HSE06's electronic permittivity was 5% below the measured one in MnO, and 7 to 25% below PBEsol+U's in four oxides.", "By symmetry, the optical modes are 24Ag, seen in Raman spectra alone; and 33Au, seen in infrared spectra alone.", "Only a few kinds of bond are examined in naming a mode's motion, so it may also stretch others.", "The lines are at their harmonic, transverse frequencies. Stability away from Γ wasn't calculated. Intensities are areas, averaged over directions and for a mole of the formula as it's written. A relative one has the largest as 100, and is null where symmetry forbids the line. Only the main shares of the kinetic energy are given.", "The remaining notes are on the crystal's structure and ground state.", "In our tests on oxides, the gap in r²SCAN with a U missed measured ones by 0.5 eV on average, and was about as often too wide as too narrow.", "r²SCAN+U can choose the wrong magnetic order, or give one to a crystal that really has none."], "values": {"infrared_active_lines": 33, "strongest_line_cm-1": 402, "its_intensity_km_per_mol": 2441, "total_intensity_km_per_mol": 20718, "highest_polar_longitudinal_frequency_cm-1": 701, "lines": [{"frequency_cm-1": 50, "symmetry": "Ag", "relative_intensity": null, "raman_active": true, "kinetic_energy": "O 80%, La 20%"}, {"frequency_cm-1": 57, "symmetry": "Ag", "relative_intensity": null, "raman_active": true, "kinetic_energy": "O 66%, La 34%"}, {"frequency_cm-1": 83, "symmetry": "Au", "relative_intensity": 0, "raman_active": false, "kinetic_energy": "La 96%"}, {"frequency_cm-1": 87, "symmetry": "Ag", "relative_intensity": null, "raman_active": true, "kinetic_energy": "La 65%, O 35%"}, {"frequency_cm-1": 99, "symmetry": "Ag", "relative_intensity": null, "raman_active": true, "kinetic_energy": "La 97%"}, {"frequency_cm-1": 107, "symmetry": "Au", "relative_intensity": 0, "raman_active": false, "kinetic_energy": "La 83%"}, {"frequency_cm-1": 117, "symmetry": "Au", "relative_intensity": 2, "raman_active": false, "kinetic_energy": "La 75%"}, {"frequency_cm-1": 124, "symmetry": "Ag", "relative_intensity": null, "raman_active": true, "kinetic_energy": "La 98%"}, {"frequency_cm-1": 128, "symmetry": "Ag", "relative_intensity": null, "raman_active": true, "kinetic_energy": "O 55%, La 45%"}, {"frequency_cm-1": 134, "symmetry": "Au", "relative_intensity": 59, "raman_active": false, "kinetic_energy": "La 43%, O 34%, Co 18%"}, {"frequency_cm-1": 162, "symmetry": "Ag", "relative_intensity": null, "raman_active": true, "kinetic_energy": "La 80%, O 20%"}, {"frequency_cm-1": 164, "symmetry": "Au", "relative_intensity": 44, "raman_active": false, "kinetic_energy": "La 39%, O 29%, Co 26%"}, {"frequency_cm-1": 167, "symmetry": "Ag", "relative_intensity": null, "raman_active": true, "kinetic_energy": "La 86%"}, {"frequency_cm-1": 167, "symmetry": "Au", "relative_intensity": 47, "raman_active": false, "kinetic_energy": "La 40%, O 29%, Co 25%"}, {"frequency_cm-1": 181, "symmetry": "Au", "relative_intensity": 1, "raman_active": false, "kinetic_energy": "Co 46%, O 36%"}, {"frequency_cm-1": 186, "symmetry": "Au", "relative_intensity": 0, "raman_active": false, "kinetic_energy": "Co 47%, O 32%"}, {"frequency_cm-1": 202, "symmetry": "Ag", "relative_intensity": null, "raman_active": true, "kinetic_energy": "La 59%, O 41%"}, {"frequency_cm-1": 227, "symmetry": "Au", "relative_intensity": 7, "raman_active": false, "kinetic_energy": "Co 59%, Fe 23%, O 18%"}, {"frequency_cm-1": 238, "symmetry": "Ag", "relative_intensity": null, "raman_active": true, "kinetic_energy": "O 99%"}, {"frequency_cm-1": 245, "symmetry": "Au", "relative_intensity": 1, "raman_active": false, "kinetic_energy": "O 56%, Co 29%"}, {"frequency_cm-1": 262, "symmetry": "Au", "relative_intensity": 11, "raman_active": false, "kinetic_energy": "O 78%"}, {"frequency_cm-1": 268, "symmetry": "Ag", "relative_intensity": null, "raman_active": true, "kinetic_energy": "O 100%"}, {"frequency_cm-1": 271, "symmetry": "Au", "relative_intensity": 13, "raman_active": false, "kinetic_energy": "O 71%, Fe 16%"}, {"frequency_cm-1": 274, "symmetry": "Au", "relative_intensity": 4, "raman_active": false, "kinetic_energy": "Co 67%, O 29%"}, {"frequency_cm-1": 288, "symmetry": "Au", "relative_intensity": 55, "raman_active": false, "kinetic_energy": "Fe 40%, Co 29%, O 29%"}, {"frequency_cm-1": 293, "symmetry": "Au", "relative_intensity": 10, "raman_active": false, "kinetic_energy": "Co 45%, O 30%"}, {"frequency_cm-1": 296, "symmetry": "Ag", "relative_intensity": null, "raman_active": true, "kinetic_energy": "O 98%"}, {"frequency_cm-1": 300, "symmetry": "Au", "relative_intensity": 62, "raman_active": false, "kinetic_energy": "O 35%, Fe 35%, Co 28%"}, {"frequency_cm-1": 313, "symmetry": "Au", "relative_intensity": 65, "raman_active": false, "kinetic_energy": "Fe 38%, O 35%, Co 26%"}, {"frequency_cm-1": 315, "symmetry": "Au", "relative_intensity": 4, "raman_active": false, "kinetic_energy": "O 78%, Co 18%"}, {"frequency_cm-1": 331, "symmetry": "Ag", "relative_intensity": null, "raman_active": true, "kinetic_energy": "O 96%"}, {"frequency_cm-1": 340, "symmetry": "Au", "relative_intensity": 2, "raman_active": false, "kinetic_energy": "O 57%, Co 31%"}, {"frequency_cm-1": 359, "symmetry": "Ag", "relative_intensity": null, "raman_active": true, "kinetic_energy": "O 94%"}, {"frequency_cm-1": 365, "symmetry": "Ag", "relative_intensity": null, "raman_active": true, "kinetic_energy": "O 99%"}, {"frequency_cm-1": 373, "symmetry": "Au", "relative_intensity": 20, "raman_active": false, "kinetic_energy": "Co 61%, O 35%"}, {"frequency_cm-1": 374, "symmetry": "Au", "relative_intensity": 1, "raman_active": false, "kinetic_energy": "O 81%"}, {"frequency_cm-1": 391, "symmetry": "Au", "relative_intensity": 2, "raman_active": false, "kinetic_energy": "O 57%, Co 36%"}, {"frequency_cm-1": 397, "symmetry": "Au", "relative_intensity": 52, "raman_active": false, "kinetic_energy": "O 60%, Co 39%"}, {"frequency_cm-1": 402, "symmetry": "Au", "relative_intensity": 100, "raman_active": false, "kinetic_energy": "O 51%, Co 49%"}, {"frequency_cm-1": 410, "symmetry": "Au", "relative_intensity": 30, "raman_active": false, "kinetic_energy": "O 74%, Co 23%"}, {"frequency_cm-1": 415, "symmetry": "Ag", "relative_intensity": null, "raman_active": true, "kinetic_energy": "O 100%"}, {"frequency_cm-1": 425, "symmetry": "Ag", "relative_intensity": null, "raman_active": true, "kinetic_energy": "O 100%"}, {"frequency_cm-1": 428, "symmetry": "Au", "relative_intensity": 9, "raman_active": false, "kinetic_energy": "O 73%, Co 23%"}, {"frequency_cm-1": 486, "symmetry": "Ag", "relative_intensity": null, "raman_active": true, "kinetic_energy": "O 100%"}, {"frequency_cm-1": 495, "symmetry": "Ag", "relative_intensity": null, "raman_active": true, "kinetic_energy": "O 100%", "motion": "stretches Co–O"}, {"frequency_cm-1": 508, "symmetry": "Au", "relative_intensity": 1, "raman_active": false, "kinetic_energy": "O 80%"}, {"frequency_cm-1": 508, "symmetry": "Ag", "relative_intensity": null, "raman_active": true, "kinetic_energy": "O 100%", "motion": "stretches Co–O"}, {"frequency_cm-1": 519, "symmetry": "Ag", "relative_intensity": null, "raman_active": true, "kinetic_energy": "O 100%", "motion": "stretches Co–O and Fe–O"}, {"frequency_cm-1": 526, "symmetry": "Au", "relative_intensity": 41, "raman_active": false, "kinetic_energy": "O 90%", "motion": "stretches Co–O"}, {"frequency_cm-1": 551, "symmetry": "Au", "relative_intensity": 19, "raman_active": false, "kinetic_energy": "O 90%", "motion": "stretches Co–O"}, {"frequency_cm-1": 552, "symmetry": "Au", "relative_intensity": 52, "raman_active": false, "kinetic_energy": "O 87%", "motion": "stretches Co–O and Fe–O"}, {"frequency_cm-1": 556, "symmetry": "Au", "relative_intensity": 24, "raman_active": false, "kinetic_energy": "O 91%", "motion": "stretches Co–O"}, {"frequency_cm-1": 567, "symmetry": "Au", "relative_intensity": 52, "raman_active": false, "kinetic_energy": "O 91%", "motion": "stretches Co–O and Fe–O"}, {"frequency_cm-1": 591, "symmetry": "Au", "relative_intensity": 56, "raman_active": false, "kinetic_energy": "O 89%", "motion": "stretches Co–O and Fe–O"}, {"frequency_cm-1": 622, "symmetry": "Ag", "relative_intensity": null, "raman_active": true, "kinetic_energy": "O 99%", "motion": "stretches Co–O"}, {"frequency_cm-1": 645, "symmetry": "Ag", "relative_intensity": null, "raman_active": true, "kinetic_energy": "O 100%", "motion": "stretches Co–O"}, {"frequency_cm-1": 680, "symmetry": "Ag", "relative_intensity": null, "raman_active": true, "kinetic_energy": "O 100%", "motion": "stretches Co–O and Fe–O"}]}, "structure": {"cell": {"a": 5.451, "b": 5.518, "c": 7.669, "alpha": 90.12, "beta": 91.09, "gamma": 89.95}, "sites": [["La", "2i", 0.0048, 0.5002, 0.7526], ["La", "2i", 0.4978, 0.0014, 0.2493], ["Co", "1a", 0, 0, 0], ["Co", "1b", 0, 0, 0.5], ["Co", "1e", 0.5, 0.5, 0], ["Fe", "1h", 0.5, 0.5, 0.5], ["O", "2i", 0.0022, 0.0527, 0.2489], ["O", "2i", 0.216, 0.7063, 0.0249], ["O", "2i", 0.218, 0.2726, 0.5277], ["O", "2i", 0.292, 0.2183, 0.9721], ["O", "2i", 0.2739, 0.7834, 0.4744], ["O", "2i", 0.4993, 0.555, 0.7537]], "relaxed_in": "r²SCAN+U (U = 2.3 eV on Co and 2.5 eV on Fe)", "starting_structure": "a calculated one from the Materials Project"}, "ground_state": {"method": "r²SCAN+U", "program": "dft", "energy_above_hull_meV_per_atom": 0, "magnetic_order": "ferromagnetic", "kind_of_order_is_decided_in_this_method": false}, "notes_on_the_results": {"notes": ["The Born charges, as means over directions and each element's atoms, are 4.32 for La, 3.31 for Co, 4.49 for Fe and −2.64 for O. A line's dipole needn't follow from the mean Born charges, since their principal values run from 2.57 to 5.23 for Co and from −4.01 to −1.98 for O."]}, "run_times": {"this_property": ["r²SCAN+U finite-difference Γ-point phonons with their ground state (20 atoms, 64 k-points, spin-polarised): 26 min on 16 vCPUs (Intel Xeon).", "r²SCAN+U single point with Berry-phase polarisation, 61 runs (20 atoms, 144 k-points, spin-polarised): 57 s to 3.3 min each on 16 vCPUs (Intel Xeon), summing to 2.0 h.", "HSE06 single point, with its SCF unconverged (20 atoms, 24 k-points, spin-polarised): 2.7 min on 16 vCPUs (Intel Xeon).", "HSE06 single point (20 atoms, 24 k-points, spin-polarised): 15 min on 16 vCPUs (Intel Xeon).", "HSE06 DFPT permittivity and Born charges with their ground state (20 atoms, 24 k-points, further k-points of its own for the field's response, spin-polarised): 18 min on 32 vCPUs (Intel Xeon).", "Together these used 53 vCPU-hours."]}}